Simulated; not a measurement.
{"material": "I4/mmm MoSi₂(110) on Fd-3m LaRh₂(111)", "family": "joints between two conductors", "design": {"substrate": "LaRh2", "film": "MoSi2", "fit": 1}, "method": "One abrupt interface between two stoichiometric slabs in vacuum, at 0 K, with the film strained to the substrate. Indices are on the axes of each space group's standard setting. Each crystal was relaxed beforehand in r²SCAN+rVV10 in VASP. The learned potential PET-MAD ranked its faces and endings, and with D3 chose the arrangement, and but for magnetic metals and some other magnets set the film's thinning and inner displacements and each slab's far face, which DFT holds as they are. r²SCAN+rVV10 in our DFT code (PAW, 480 eV, dipole correction) relaxed up to 6 Å on each side of the interface, and the same atoms of each slab alone, for up to three pairs of endings. The values are those of the pair with the highest work of separation less the cost of its two cuts, which is the potential's less what the bare slabs gain in DFT.", "check_against_measurements": {"summary": "The works were compared with published values for 30 pairs. The 6 pairs of solid elements, whose values rest on estimated surface energies, were 0.27 J/m² off (root mean square), but the 24 of a metal on a carbide, nitride or boride, mostly measured as liquid drops and then raised by 28% (the median by which the solid metals' calculated surface energies exceed their liquids' measured surface tensions), were 1.3 J/m² too high on average, and their differences hardly beat predicting none (1.15 against 1.26 J/m²). The work functions of 41 faces, nearly all of elements, were 0.31 eV off, and 0.11 eV too low on average. Works between other compounds, and the distance, are unchecked. About a fifth of the library was added after this comparison: most of its magnets, ordered alloys and semimetals, every crystal of over 24 atoms, and those with Pr, Nd or a noble gas.", "properties": {"work of separation": {"bar": "missed, with an error in a change of 1.18 J/m², against a bar of 0.45 and 1.44 for predicting no change", "least_change_taken_as_resolved": "1.45 J/m²"}, "contact potential": {"bar": "missed, with an error in a change of 0.41 eV, against a bar of 0.30 and 0.82 for predicting no change", "least_change_taken_as_resolved": "0.45 eV"}}}, "warnings": ["Nothing tests how far the two crystals would react in time, or whether this interface could be grown. Other faces, endings or oxygen contents can give very different values."], "substrate": {"formula": "LaRh2", "space_group": "Fd-3m", "lattice_lengths_A": [7.628, 7.628, 7.628], "face": "(111)", "cells_in_the_ending": 1, "outer_planes_before_relaxing": "Rh, La at 0.6 Å, Rh₃ at 2.2 Å", "on_the_relaxed_bare_face": "each element's outermost atom lies at a depth of 0.0 Å for Rh and 0.3 Å for La", "bare_work_function_eV": 3.06}, "film": {"formula": "MoSi2", "space_group": "I4/mmm", "lattice_lengths_A": [3.198, 3.198, 7.817], "face": "(110)", "cells_in_the_ending": 1, "outer_planes_before_relaxing": "MoSi₂, MoSi₂ at 2.3 Å", "on_the_relaxed_bare_face": "each element's outermost atom lies at a depth of 0.0 Å for Si and 0.1 Å for Mo", "note": "The lattice lengths are the unstrained crystal's, and the bare levels the strained film's.", "bare_work_function_eV": 4.23}, "fit": "4 cells of MoSi₂(110) on 3 of LaRh₂(111), with [1-1-1] along [1-21], in 75.6 Å² and 126 atoms; the film is strained by +3.5% and +3.3% in the plane and −1.1% along its normal", "values": {"work_of_separation_J_per_m2": 3.17, "shortest_distance_across_A": 2.34, "contact_potential_eV": 1.17}, "standard_errors": {}, "definitions": {"work_of_separation_J_per_m2": "The energy to part the interface into two relaxed slabs, with the film still strained.", "shortest_distance_across_A": "The shortest distance between an atom of the substrate and one of the film.", "contact_potential_eV": "The film's work function less the substrate's, on the bare faces that join."}, "search": ["the learned potential PET-MAD, with D3's dispersion, relaxed 32 placings of 2 pairs of endings, and has a work of separation of 3.20 J/m² for this one", "LaRh₂ ends, before relaxing and in one cell of its face, in Rh, La at 0.6 Å, Rh₃ at 2.2 Å", "MoSi₂ ends, before relaxing and in one cell of its face, in MoSi₂, MoSi₂ at 2.3 Å"], "other_endings": [], "bonding": "shortest distance across 2.34 Å (Si–Rh, the film's atom first); contacts within 1.17 times their covalent radii and 0.7 Å of both atoms' shortest: Si–Rh 7.9 per nm² at 2.34–2.40 Å, Mo–Rh 4.0 per nm² at 2.65–2.72 Å, Si–La 2.6 per nm² at 2.81 Å, Mo–La 1.3 per nm² at 2.87 Å", "structure": {"cell_A": [[0.0, 9.342, 0.0], [-8.091, -4.671, 0.0], [0.0, 0.0, 40.32]], "symbols": "La Rh Rh Rh La Rh La Rh Rh Rh La Rh La Rh Rh Rh La Rh La Rh Rh Rh La Rh La Rh Rh Rh La Rh La Rh Rh Rh La Rh La Rh Rh Rh La Rh La Rh Rh Rh La Rh La Rh Rh Rh La Rh Mo Si Si Mo Si Si Mo Si Si Mo Si Si Mo Si Si Mo Si Si Mo Si Si Mo Si Si Mo Si Si Mo Si Si Mo Si Si Mo Si Si Mo Si Si Mo Si Si Mo Si Si Mo Si Si Mo Si Si Mo Si Si Mo Si Si Mo Si Si Mo Si Si Mo Si Si Mo Si Si Mo Si Si", "substrate_atoms": 54, "positions_from_the_learned_potential_A": [[-5.39, 3.12, 7.39], [-1.32, 0.77, 8.84], [-4.06, 0.76, 8.83], [-2.69, 3.14, 8.84], [-5.39, 3.11, 10.59], [-2.7, 1.55, 10.96], [-5.4, -0.0, 11.58], [-4.05, 2.34, 13.22], [-6.74, 2.34, 13.22], [-2.7, -0.0, 13.22], [-5.37, -0.01, 14.9], [-5.37, 3.13, 15.44], [-2.69, 1.56, 16.01], [-6.74, 3.91, 17.59], [-4.02, 3.91, 17.68], [-5.38, 1.56, 17.59], [-2.73, 1.62, 19.31], [-0.0, 9.04, 19.99], [-8.08, -1.55, 7.39], [-4.02, 5.44, 8.84], [-6.75, 5.43, 8.83], [-5.39, -1.53, 8.84], [-0.0, 3.11, 10.59], [-5.39, 6.22, 10.96], [-0.0, -0.0, 11.58], [-6.74, -2.34, 13.22], [-1.35, 2.34, 13.22], [-5.39, 4.67, 13.22], [-8.08, -4.64, 14.9], [-8.07, -1.59, 15.44], [-5.39, -3.11, 16.01], [-1.35, 3.88, 17.57], [-6.72, -0.8, 17.6], [-8.09, -3.13, 17.74], [-5.37, 6.18, 19.31], [-2.45, 4.82, 19.87], [-2.69, -1.55, 7.39], [-6.71, 0.77, 8.84], [-1.36, 5.43, 8.83], [-8.08, 3.14, 8.84], [-2.7, 7.78, 10.59], [-8.09, 1.55, 10.96], [-2.7, 4.67, 11.58], [-1.35, 7.01, 13.22], [-4.05, -2.34, 13.22], [0.0, 4.67, 13.22], [-2.72, 4.66, 14.87], [-2.72, -1.52, 15.44], [-0.0, 6.23, 15.84], [-4.06, -0.76, 17.74], [-1.36, -0.75, 17.6], [-2.71, 6.24, 17.57], [-8.09, 1.55, 19.05], [-5.65, 0.15, 19.99], [-2.0, 0.41, 32.85], [-3.36, 2.77, 32.93], [-0.64, 7.39, 32.93], [-4.02, -0.76, 30.7], [-1.34, -0.74, 30.74], [-2.66, 1.55, 30.74], [-2.0, 0.41, 28.5], [-3.36, 2.77, 28.5], [-0.64, 7.39, 28.5], [-4.02, -0.76, 26.28], [-1.33, -0.75, 26.29], [-2.65, 1.54, 26.29], [-1.98, 0.38, 24.1], [-3.38, 2.79, 24.1], [-0.63, 7.4, 24.01], [-4.01, -0.77, 21.89], [-1.48, -0.8, 21.73], [-2.64, 1.59, 22.11], [-2.0, 5.08, 32.85], [-3.36, -1.91, 32.93], [-0.64, 2.72, 32.93], [-4.02, 3.91, 30.7], [-1.34, 3.93, 30.74], [-2.66, 6.22, 30.74], [-2.0, 5.08, 28.5], [-3.36, -1.9, 28.5], [-0.64, 2.72, 28.5], [-4.02, 3.91, 26.29], [-1.34, 3.94, 26.27], [-2.65, 6.22, 26.28], [-2.0, 5.08, 24.06], [-3.35, -1.91, 24.05], [-0.63, 2.73, 24.05], [-4.0, 3.92, 21.93], [-1.28, 3.91, 21.75], [-2.65, 6.28, 21.76], [-6.04, -1.93, 32.85], [-7.4, 0.43, 32.93], [-4.68, 5.06, 32.93], [-8.07, -3.1, 30.7], [-5.39, -3.07, 30.74], [-6.71, -0.78, 30.74], [-6.04, -1.93, 28.5], [-7.41, 0.43, 28.5], [-4.69, 5.05, 28.5], [-8.06, -3.1, 26.28], [-5.39, -3.06, 26.29], [-6.72, -0.77, 26.3], [-6.06, -1.89, 24.1], [-7.4, 0.43, 24.01], [-4.67, 5.03, 24.1], [-8.07, -3.08, 21.89], [-5.34, -3.08, 22.11], [-6.83, -0.87, 21.73], [-6.04, 2.74, 32.85], [-7.4, -4.24, 32.93], [-4.68, 0.39, 32.93], [-8.07, 1.57, 30.7], [-5.39, 1.6, 30.74], [-6.71, 3.89, 30.74], [-6.04, 2.74, 28.5], [-7.41, -4.24, 28.5], [-4.69, 0.38, 28.5], [-8.07, 1.57, 26.27], [-5.39, 1.6, 26.27], [-6.71, 3.88, 26.27], [-6.05, 2.74, 24.04], [-7.4, -4.25, 24.01], [-4.69, 0.39, 24.01], [-0.0, 6.23, 21.91], [-5.29, 1.71, 21.71], [-6.56, 3.9, 21.7]], "relaxed_positions_A": [[-5.39, 3.12, 7.39], [-1.32, 0.77, 8.84], [-4.06, 0.76, 8.83], [-2.69, 3.14, 8.84], [-5.39, 3.11, 10.59], [-2.7, 1.55, 10.96], [-5.4, -0.0, 11.58], [-4.05, 2.34, 13.22], [-6.74, 2.34, 13.22], [-2.7, 0.0, 13.22], [-5.38, -0.0, 14.92], [-5.39, 3.12, 15.42], [-2.7, 1.56, 15.98], [-6.75, 3.91, 17.57], [-4.04, 3.9, 17.69], [-5.37, 1.56, 17.59], [-2.73, 1.62, 19.23], [-0.02, 9.03, 19.94], [-8.08, -1.55, 7.39], [-4.02, 5.44, 8.84], [-6.75, 5.43, 8.83], [-5.39, -1.53, 8.84], [-0.0, 3.11, 10.59], [-5.39, 6.22, 10.96], [-0.0, -0.0, 11.58], [-6.74, -2.34, 13.22], [-1.35, 2.34, 13.22], [-5.39, 4.67, 13.22], [-8.1, -4.64, 14.91], [-8.08, -1.6, 15.43], [-5.4, -3.11, 15.99], [-1.36, 3.88, 17.52], [-6.73, -0.81, 17.6], [-8.09, -3.11, 17.79], [-5.34, 6.16, 19.23], [-2.42, 4.83, 19.81], [-2.69, -1.55, 7.39], [-6.71, 0.77, 8.84], [-1.36, 5.43, 8.83], [-8.08, 3.14, 8.84], [-2.7, 7.78, 10.59], [-8.09, 1.55, 10.96], [-2.7, 4.67, 11.58], [-1.35, 7.01, 13.22], [-4.05, -2.34, 13.22], [0.0, 4.67, 13.22], [-2.73, 4.66, 14.88], [-2.73, -1.52, 15.43], [-0.02, 6.23, 15.83], [-4.05, -0.78, 17.76], [-1.37, -0.74, 17.61], [-2.71, 6.24, 17.55], [-8.07, 1.55, 18.96], [-5.65, 0.13, 19.93], [-1.98, 0.41, 32.82], [-3.34, 2.77, 32.9], [-0.62, 7.4, 32.9], [-4.01, -0.76, 30.67], [-1.33, -0.74, 30.71], [-2.65, 1.56, 30.71], [-1.99, 0.41, 28.47], [-3.35, 2.77, 28.47], [-0.63, 7.39, 28.47], [-4.01, -0.76, 26.23], [-1.32, -0.76, 26.25], [-2.65, 1.55, 26.25], [-1.96, 0.38, 24.04], [-3.36, 2.8, 24.04], [-0.62, 7.41, 23.94], [-4.02, -0.75, 21.82], [-1.51, -0.79, 21.68], [-2.64, 1.57, 22.04], [-1.98, 5.08, 32.82], [-3.34, -1.9, 32.9], [-0.62, 2.72, 32.9], [-4.01, 3.91, 30.67], [-1.33, 3.94, 30.71], [-2.65, 6.23, 30.71], [-1.99, 5.08, 28.47], [-3.35, -1.9, 28.47], [-0.63, 2.72, 28.47], [-4.01, 3.91, 26.25], [-1.32, 3.94, 26.23], [-2.64, 6.23, 26.23], [-2.0, 5.07, 24.0], [-3.34, -1.91, 24.0], [-0.63, 2.74, 24.0], [-3.98, 3.93, 21.84], [-1.28, 3.9, 21.7], [-2.65, 6.28, 21.71], [-6.03, -1.92, 32.82], [-7.39, 0.43, 32.9], [-4.67, 5.06, 32.9], [-8.05, -3.1, 30.67], [-5.37, -3.07, 30.71], [-6.69, -0.78, 30.71], [-6.03, -1.93, 28.47], [-7.39, 0.43, 28.47], [-4.68, 5.06, 28.47], [-8.06, -3.1, 26.23], [-5.38, -3.07, 26.25], [-6.7, -0.76, 26.25], [-6.05, -1.89, 24.04], [-7.38, 0.43, 23.94], [-4.65, 5.04, 24.04], [-8.05, -3.11, 21.82], [-5.36, -3.08, 22.04], [-6.83, -0.9, 21.68], [-6.03, 2.75, 32.82], [-7.39, -4.24, 32.9], [-4.67, 0.39, 32.9], [-8.05, 1.58, 30.67], [-5.37, 1.6, 30.71], [-6.69, 3.89, 30.71], [-6.03, 2.74, 28.47], [-7.39, -4.24, 28.47], [-4.68, 0.39, 28.47], [-8.05, 1.58, 26.23], [-5.38, 1.6, 26.22], [-6.7, 3.89, 26.22], [-6.02, 2.75, 23.96], [-7.4, -4.26, 23.96], [-4.69, 0.4, 23.96], [-0.01, 6.23, 21.83], [-5.26, 1.74, 21.6], [-6.51, 3.92, 21.6]], "largest_force_eV_per_A": 0.031}, "run_times": ["structure search with the learned potential PET-MAD and D3 (126 atoms): 170 s on 16 vCPUs (Intel Xeon).", "r²SCAN+rVV10 relaxation of a slab in our DFT code, 2 runs (72 to 126 atoms): 69 to 309 s each on 16 vCPUs (Intel Xeon).", "r²SCAN+rVV10 single point of a slab in our DFT code, 2 runs (72 to 126 atoms): 70 to 492 s each on 16 vCPUs (Intel Xeon).", "r²SCAN+rVV10 relaxation of a slab in our DFT code (54 atoms): 587 s on 16 vCPUs (Intel Xeon).", "r²SCAN+rVV10 single point of a slab in our DFT code (54 atoms): 542 s on 16 vCPUs (Intel Xeon)."]}